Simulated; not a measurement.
{"formula": "BaHfSe3", "space_group": "Cmcm", "property": "spin–orbit splittings at the band edges", "method": {"name": "r²SCAN with spin–orbit coupling", "program": "dft", "known_error": "In our tests on 11 semiconductors with no atom heavier than tellurium, r²SCAN's split-off energies were typically 5% under the measured ones (in Carrier and Wei, arXiv:cond-mat/0403409), while its gaps are usually too narrow, and its spin splittings have had only one test against measurement (Sakano et al., arXiv:1205.3005)."}, "notes": ["The bands, and so the gap, were made self-consistent with spin–orbit coupling, with no atom moved.", "The crystal has an inversion, which with time reversal keeps every level twofold, so no band's spins are split.", "Coordinates of k are in the reciprocal axes of the conventional cell."], "caution": "The crystal's structure or ground state is in some doubt; see the notes after the results.", "structure": {"cell": {"a": 5.17, "b": 21.628, "c": 5.225}, "sites": [["Ba", "4c", 0, 0.1603, 0.25], ["Hf", "4c", 0, 0.4277, 0.25], ["Se", "4c", 0, 0.31, 0.25], ["Se", "4c", 0, 0.5588, 0.25], ["Se", "4c", 0, 0.9352, 0.25]], "relaxed_in": "r²SCAN+rVV10", "starting_structure": "a calculated one from the Alexandria database"}, "values": {"r²SCAN_gap_without_the_coupling_eV": 0.61, "r²SCAN_gap_with_the_coupling_eV": 0.6, "valence_top_at": "near k = (0.5, 0.17, 0.5)", "conduction_bottom_at": "zone-boundary point k = (0, 1, 0)", "valence_spin_splitting_meV": 0, "valence_spin_splitting_coefficient_α_eV_Å": 0, "conduction_spin_splitting_meV": 0, "conduction_spin_splitting_coefficient_α_eV_Å": 0}, "ground_state": {"method": "r²SCAN+rVV10", "program": "dft", "energy_above_hull_meV_per_atom": 100, "magnetic_order": "none"}, "notes_on_the_results": {"notes": ["Without the coupling, neither edge is a threefold level that lies clear of the other bands, so no split-off energy is given.", "The remaining notes are on the crystal's structure and ground state.", "The crystal lies 100 meV per atom above another structure of this formula, one from our own calculations in space group Pnma.", "At its size, the gap in r²SCAN+rVV10 is typically 20 to 40% too narrow, by our tests, and can be under half the real one."]}, "run_times": {"this_property": ["r²SCAN single point, 2 runs (10 atoms): 11 s (36 k-points) and 26 s (189 k-points) on 4 vCPUs (Intel Xeon).", "r²SCAN single point with band energies (10 atoms, 72 k-points, bands at 81 k-points): 20 s on 16 vCPUs (Intel Xeon).", "r²SCAN single point with band energies, 5 runs (10 atoms, 72 k-points): from 20 s (bands at 11 k-points) to 21 s (bands at 15 k-points) on 4 vCPUs (Intel Xeon), summing to 1.7 min.", "r²SCAN+SOC single point with band energies (10 atoms, 48 k-points, with a search for the band edges over many further k-points): 32 s on 16 vCPUs (Intel Xeon).", "Together these used 23 vCPU-minutes."]}}